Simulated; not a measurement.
{"formula": "Ti8CN2", "space_group": "C2/m", "property": "magnetic ground state among collinear orders", "method": {"name": "r²SCAN", "program": "dft", "known_error": "On metals with no moment on V to Ni or in an f shell in our tests, it told rightly whether a magnet has a net moment or is an antiferromagnet in 4 of 7, gave moments to 7 of 18 that have no magnetic order, and made weak magnets' moments several times too large. Its competing phases and elements may have used any of our builds. Put on one zero, their energies agreed within 0.13 meV per atom in nine of ten, but about one magnetic run in fifty ended in another state."}, "notes": ["The moments are spins alone, and a site's is that within a sphere whose radius is about 0.4 of its atom's shortest bond.", "A label such as Ti1 counts that element's sites, in the structure's order."], "caution": "Some of these results are doubtful; see the notes after them.", "values": {"magnetic_order": "antiferromagnetic", "kind_of_order_is_decided_in_this_method": false, "net_moment_μB_per_formula_unit": 0.0, "site_moments_μB": {"Ti1": [0.04, -0.04], "Ti2": [0.27, -0.27]}, "list_of_orders": [{"order": "the ground state's order (spins opposed in all of the Ti2–Ti2 pairs at 4.26 Å)", "energy_meV_per_magnetic_atom": -1.7}, {"order": "no moments", "energy_meV_per_magnetic_atom": 0}]}, "structure": {"cell": {"a": 10.303, "b": 5.997, "c": 5.111, "beta": 108.33}, "sites": [["Ti", "4i", 0.1271, 0, 0.7525], ["Ti", "4i", 0.3782, 0, 0.2693], ["Ti", "8j", 0.1292, 0.2414, 0.2543], ["C", "2a", 0, 0, 0], ["N", "4i", 0.2538, 0, 0.511]], "relaxed_in": "r²SCAN", "starting_structure": "a calculated one from the Alexandria database"}, "ground_state": {"method": "r²SCAN", "program": "dft", "energy_above_hull_meV_per_atom": 100}, "notes_on_the_results": {"notes": ["By their coarse meshes of k-points, the list's energies can be several meV off.", "The magnetic order is undecided, since the lowest states are too close to rank with confidence. The values are for one of them. Spins are parallel out to 2.85 Å, and opposed in all of the Ti2–Ti2 pairs at 4.27 Å and in none at 4.36 Å. Only some starts reach its moments, and DFT often gives such a metal moments that the real one lacks, so this one's may not be real.", "This is the lowest state found from 14 collinear starts. The list's distances and energies, per magnetic atom, are from rougher runs with fewer k-points, on the structure relaxed from parallel spins. With the two compared states relaxed and with the full k-points, this state lies 2.0 meV per magnetic atom below the state without moments. The atoms that count as magnetic here are 1/4 of the Ti."]}}